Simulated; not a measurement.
{"material": "amorphous SiO₂/largely crystalline HfO₂ with an oxide layer of 75% Ba and 25% Gd", "family": "dipole layers between amorphous silica and largely crystalline hafnia", "design": {"dopant": "Gd", "codopant": "Ba", "share": 75}, "added_cations_1e14_per_cm2": {"Ba": 5.44, "Gd": 1.81}, "method": "Learned potentials made this structure. NEP89 quenched the two films, and PET-MAD relaxed them, and then, with every mass set to 25 u, melted the middle of the stack at 5000 K, held it at 3200 K for 4.5 ps, cooled it to 1400 K in 9 ps and then to 100 K, and relaxed it. r²SCAN in VASP at 420 eV (PAW, Γ point, dipole correction) then relaxed it for up to 12 steps, towards 0.12 eV/Å. Atoms tagged 0 stayed where the potentials put them, and those tagged 2 moved as one body. A threshold shift is the vacuum step of a blank, which is the same stack with a layer of HfO₂, less this stack's. The learned potential is poor for open 4f shells, so it melted Y in place of Gd, and only the DFT relaxation tells the two apart. There Gd is trivalent, with its 4f electrons held in the core, so their levels are left out of the gap. Our DFT code has no PAW file of Eu, Gd or Yb with 4f in the core, so VASP calculated these cells. The undoped ones are our DFT code's.", "check_against_measurements": "This method missed its check: for six elements, differences between mean shifts were 0.32 V off, where 0.25 was allowed and predicting no change gives 0.44. That supports a large change's direction, and not its size. The other quantities are unchecked. No measured shift was compared for Ba. Measured with Gd alone, in other stacks: about −0.35 V from a cap of unknown dose, though +0.11 V without the gate's silicon overlayer (Caraveo-Frescas et al., Applied Physics Letters, 2012).", "limits": "There is no silicon channel, gate metal or fixed charge, and the layer was put at the interface by hand. The potentials have no explicit long-range electrostatics. PET-MAD's energies favour large dipoles more than r²SCAN's do, so it probably exaggerates differences between layers. The slab's free faces can set its gap. The melt's height is fixed by an assumed volume for each oxide, which the added thickness mostly repeats.", "note": "This is one small glass. Its step scatters from glass to glass by 0.6 to 1.2 V, depending on the layer, so only the mean of many is a prediction. A state's shares are of its weight inside VASP's PAW spheres, and another division would give other shares.", "zero_of_the_shifts": "The blank only adds HfO₂ to HfO₂, which should shift nothing, yet its vacuum step lies 0.26 ± 0.05 V from that of the stack with no layer, for an unknown cause. So the zero of these shifts is unsure by about that much, and those from the blank were mostly more negative than the measured ones.", "threshold_shift_of_all_cells_V": {"mean": -1.005, "standard_error": 0.079, "cells": 126, "mean_from_the_stack_with_no_layer": -0.74}, "r2SCAN": {"vacuum_step_hafnia_less_silica_eV": -1.067, "slab_gap_eV": 4.013, "highest_filled_state_shares": {"O": 0.97, "Si": 0.0, "Hf": 0.0, "Ba": 0.01, "Gd": 0.02}, "lowest_empty_state_shares": {"O": 0.15, "Si": 0.0, "Hf": 0.84, "Ba": 0.02, "Gd": 0.0}, "threshold_shift_V": -0.477, "largest_force_left_eV_per_angstrom": 0.091, "dopants": {"Ba": {"effective_coordination_number": 6.01, "oxygen_bond_angstrom": 2.761, "share_of_its_oxygens_on_Si": 0.66, "share_of_its_oxygens_on_Hf": 0.41}, "Gd": {"effective_coordination_number": 4.67, "oxygen_bond_angstrom": 2.246, "share_of_its_oxygens_on_Si": 0.6, "share_of_its_oxygens_on_Hf": 0.4}}, "Si_O_Si_bridges": 41, "oxygens_on_one_Si": 14, "O_O_bonds": 0}, "structure_from_the_learned_potentials": {"cell_angstrom": [10.5, 10.5, 30.0], "elements": "O Si Si Si O O O Si O O O O O O O Si O O Si Si O O Si O O Si O O Si O Si O Si O Si O O O Si O O O O O Si Si O O O Si O O O O Si O O Si O O O O O Si O Si O Si Si Si O O O O O Hf O Hf O O Hf Hf Hf Hf Hf O O O Hf O O O O Hf O Hf O O O O O O O O O O O O O Hf O Hf Hf O Hf Hf O O O O Hf Hf O O O Hf O O Hf O Hf Hf Hf O O O Hf O O O O Hf O O O Ba Gd O Ba O Ba O O Gd Ba O O Ba O O Ba", "tags": "11101010011010101100010010001110100001111110111101101010100001010011101011112111111121212122222122121222122212212221111121112221112222112212212111111111111111111", "positions_angstrom": [[1.174, 2.178, 12.535], [6.399, 9.472, 10.61], [1.186, 0.754, 11.759], [6.634, 8.382, 7.66], [2.675, 5.659, 19.552], [3.826, 2.789, 8.975], [4.98, 0.477, 13.072], [9.465, 2.589, 8.428], [0.504, 2.255, 7.964], [10.191, 0.136, 11.979], [2.651, 6.186, 12.486], [0.215, 10.23, 7.922], [7.815, 9.543, 11.496], [9.564, 5.928, 6.241], [5.223, 8.695, 11.317], [0.152, 10.073, 6.286], [0.206, 5.839, 11.082], [7.591, 4.17, 11.153], [8.408, 1.641, 5.992], [4.251, 2.934, 7.436], [5.741, 6.997, 7.662], [6.926, 1.932, 12.067], [5.97, 5.375, 7.583], [7.142, 5.053, 6.52], [6.605, 6.475, 11.282], [5.689, 0.572, 6.254], [8.088, 7.968, 7.117], [10.138, 7.206, 8.551], [8.234, 2.714, 11.404], [4.16, 2.306, 11.483], [6.377, 5.092, 10.584], [8.391, 1.663, 7.626], [3.774, 3.493, 10.447], [6.766, 9.087, 9.103], [2.854, 0.858, 6.299], [1.548, 0.157, 5.627], [4.211, 0.313, 5.584], [1.361, 0.903, 10.144], [0.307, 7.15, 10.002], [9.46, 8.47, 13.321], [2.356, 4.26, 10.616], [10.192, 1.38, 14.666], [4.841, 4.645, 10.93], [4.683, 4.481, 7.136], [0.039, 2.596, 13.648], [3.512, 10.3, 13.622], [3.76, 8.714, 13.943], [9.063, 2.324, 10.035], [3.076, 2.492, 6.374], [6.205, 5.028, 17.163], [1.944, 6.954, 9.976], [6.43, 4.784, 9.019], [10.139, 8.394, 10.747], [9.149, 4.119, 8.032], [9.377, 9.222, 11.918], [2.651, 0.53, 7.909], [2.386, 10.381, 12.408], [9.586, 7.378, 7.018], [9.504, 0.503, 5.593], [8.792, 3.213, 5.593], [6.974, 1.133, 5.403], [5.782, 0.482, 10.427], [6.045, 9.573, 6.748], [5.414, 1.314, 11.742], [5.433, 1.809, 7.29], [8.686, 4.574, 6.538], [9.176, 2.889, 12.706], [7.075, 7.28, 15.458], [1.909, 5.743, 11.144], [1.196, 0.878, 8.543], [6.712, 3.948, 16.139], [10.424, 8.464, 6.121], [8.354, 2.662, 20.948], [3.287, 2.695, 18.984], [1.377, 3.022, 20.789], [8.456, 6.63, 19.386], [10.134, 1.318, 22.782], [3.277, 4.036, 20.472], [4.736, 7.895, 20.909], [1.249, 8.541, 16.828], [4.91, 1.287, 19.42], [9.962, 3.946, 20.459], [10.225, 9.303, 20.397], [6.587, 9.201, 20.417], [6.634, 5.097, 24.17], [9.932, 2.612, 18.972], [4.885, 9.049, 24.535], [5.066, 5.155, 20.601], [4.885, 7.681, 23.065], [1.433, 0.07, 20.736], [3.13, 3.846, 22.585], [6.634, 6.565, 22.776], [10.137, 3.846, 22.588], [10.133, 5.095, 24.173], [3.132, 1.317, 22.779], [8.315, 1.182, 18.842], [4.881, 3.8, 24.535], [1.386, 9.046, 24.536], [8.416, 7.918, 20.957], [10.133, 6.565, 22.78], [1.413, 5.74, 16.817], [1.386, 3.799, 24.547], [1.383, 0.988, 24.597], [8.384, 0.992, 24.596], [6.867, 8.872, 15.627], [8.38, 6.244, 24.594], [6.641, 3.844, 22.587], [4.885, 0.99, 24.589], [8.308, 5.206, 20.814], [4.884, 2.431, 23.064], [6.641, 9.094, 22.582], [1.444, 1.496, 19.194], [1.383, 7.68, 23.062], [1.383, 6.242, 24.594], [8.384, 7.682, 23.062], [1.306, 7.003, 18.278], [4.951, 2.666, 20.961], [8.554, 6.588, 15.583], [3.22, 0.184, 18.867], [1.389, 8.006, 20.796], [10.134, 10.342, 24.168], [3.067, 9.272, 20.443], [8.359, 10.332, 20.371], [10.222, 5.435, 19.1], [3.136, 6.566, 22.78], [6.636, 10.346, 24.166], [10.136, 9.095, 22.581], [9.96, 7.932, 18.86], [6.726, 3.917, 20.424], [6.559, 7.59, 19.151], [1.383, 2.433, 23.071], [8.386, 2.435, 23.069], [3.133, 10.342, 24.166], [8.389, 3.8, 24.546], [6.632, 2.468, 18.977], [7.246, 5.076, 18.514], [3.133, 5.094, 24.171], [6.637, 1.316, 22.777], [4.881, 10.412, 20.849], [4.886, 6.242, 24.597], [8.387, 9.049, 24.538], [4.652, 6.578, 19.242], [3.133, 9.094, 22.58], [10.402, 0.098, 18.773], [8.638, 0.891, 16.946], [9.394, 4.067, 16.622], [4.786, 7.163, 12.613], [4.719, 4.973, 17.852], [4.319, 9.24, 16.572], [1.374, 1.756, 17.216], [7.65, 0.438, 14.519], [3.259, 7.972, 18.698], [6.343, 10.456, 18.749], [0.247, 0.117, 16.51], [1.021, 7.161, 14.658], [6.106, 6.599, 16.641], [6.371, 6.798, 14.051], [8.568, 5.894, 12.995], [0.379, 3.968, 14.417], [3.146, 0.551, 14.992], [2.85, 3.503, 16.213]]}, "structure_after_r2SCAN": {"cell_angstrom": [10.5, 10.5, 30.0], "elements": "O Si Si Si O O O Si O O O O O O O Si O O Si Si O O Si O O Si O O Si O Si O Si O Si O O O Si O O O O O Si Si O O O Si O O O O Si O O Si O O O O O Si O Si O Si Si Si O O O O O Hf O Hf O O Hf Hf Hf Hf Hf O O O Hf O O O O Hf O Hf O O O O O O O O O O O O O Hf O Hf Hf O Hf Hf O O O O Hf Hf O O O Hf O O Hf O Hf Hf Hf O O O Hf O O O O Hf O O O Ba Gd O Ba O Ba O O Gd Ba O O Ba O O Ba", "tags": "11101010011010101100010010001110100001111110111101101010100001010011101011112111111121212122222122121222122212212221111121112221112222112212212111111111111111111", "positions_angstrom": [[1.138, 2.237, 12.48], [6.376, 9.504, 10.59], [1.144, 0.791, 11.747], [6.634, 8.382, 7.66], [2.584, 5.708, 19.426], [3.826, 2.789, 8.975], [4.934, 0.498, 13.032], [9.465, 2.589, 8.428], [0.504, 2.255, 7.964], [10.144, 0.187, 11.964], [2.599, 6.166, 12.482], [0.215, 10.23, 7.922], [7.789, 9.584, 11.47], [9.564, 5.928, 6.241], [5.178, 8.743, 11.278], [0.152, 10.073, 6.286], [0.173, 5.876, 11.057], [7.506, 4.175, 11.176], [8.408, 1.641, 5.992], [4.251, 2.934, 7.436], [5.741, 6.997, 7.662], [6.909, 1.919, 12.04], [5.97, 5.375, 7.583], [7.142, 5.053, 6.52], [6.61, 6.524, 11.224], [5.689, 0.572, 6.254], [8.088, 7.968, 7.117], [10.138, 7.206, 8.551], [8.194, 2.737, 11.383], [4.168, 2.374, 11.486], [6.344, 5.128, 10.57], [8.391, 1.663, 7.626], [3.748, 3.53, 10.43], [6.766, 9.087, 9.103], [2.854, 0.858, 6.299], [1.548, 0.157, 5.627], [4.211, 0.313, 5.584], [1.349, 0.915, 10.138], [0.308, 7.196, 9.997], [9.437, 8.495, 13.287], [2.314, 4.271, 10.58], [10.145, 1.494, 14.613], [4.785, 4.726, 10.888], [4.683, 4.481, 7.136], [0.01, 2.688, 13.586], [3.476, 10.322, 13.597], [3.721, 8.736, 13.903], [9.04, 2.354, 10.028], [3.076, 2.492, 6.374], [6.123, 5.093, 17.021], [1.943, 6.98, 9.984], [6.43, 4.784, 9.019], [10.14, 8.45, 10.723], [9.149, 4.119, 8.032], [9.35, 9.261, 11.893], [2.651, 0.53, 7.909], [2.331, 10.41, 12.405], [9.586, 7.378, 7.018], [9.504, 0.503, 5.593], [8.792, 3.213, 5.593], [6.974, 1.133, 5.403], [5.747, 0.514, 10.387], [6.045, 9.573, 6.748], [5.386, 1.333, 11.712], [5.433, 1.809, 7.29], [8.686, 4.574, 6.538], [9.14, 2.959, 12.668], [7.062, 7.359, 15.398], [1.87, 5.747, 11.129], [1.196, 0.878, 8.543], [6.63, 4.022, 15.982], [10.424, 8.464, 6.121], [8.241, 2.716, 20.791], [3.182, 2.75, 18.839], [1.261, 3.074, 20.632], [8.342, 6.69, 19.245], [10.01, 1.374, 22.612], [3.174, 4.083, 20.324], [4.623, 7.943, 20.763], [1.17, 8.548, 16.766], [4.789, 1.33, 19.292], [9.845, 4.012, 20.313], [10.091, 9.352, 20.249], [6.464, 9.254, 20.261], [6.51, 5.153, 24.001], [9.798, 2.699, 18.828], [4.762, 9.105, 24.365], [4.956, 5.186, 20.43], [4.762, 7.737, 22.895], [1.317, 0.105, 20.596], [3.006, 3.903, 22.415], [6.51, 6.621, 22.606], [10.014, 3.902, 22.418], [10.01, 5.152, 24.004], [3.008, 1.374, 22.61], [8.216, 1.261, 18.733], [4.757, 3.856, 24.365], [1.263, 9.102, 24.367], [8.299, 7.973, 20.803], [10.009, 6.622, 22.61], [1.335, 5.764, 16.754], [1.262, 3.855, 24.377], [1.259, 1.045, 24.427], [8.26, 1.048, 24.426], [6.874, 8.947, 15.595], [8.256, 6.3, 24.424], [6.517, 3.901, 22.418], [4.761, 1.046, 24.419], [8.189, 5.255, 20.655], [4.761, 2.487, 22.894], [6.518, 9.15, 22.412], [1.343, 1.544, 19.079], [1.259, 7.737, 22.892], [1.259, 6.298, 24.424], [8.261, 7.739, 22.893], [1.196, 7.042, 18.198], [4.826, 2.717, 20.81], [8.523, 6.642, 15.56], [3.095, 0.243, 18.752], [1.263, 8.047, 20.63], [10.01, 10.399, 23.998], [2.949, 9.32, 20.297], [8.225, 10.376, 20.217], [10.126, 5.518, 18.993], [3.012, 6.622, 22.61], [6.512, 10.402, 23.997], [10.012, 9.151, 22.411], [9.826, 8.002, 18.721], [6.616, 3.97, 20.272], [6.44, 7.633, 19.022], [1.259, 2.49, 22.901], [8.262, 2.491, 22.899], [3.009, 10.398, 23.996], [8.265, 3.856, 24.376], [6.511, 2.51, 18.848], [7.151, 5.118, 18.374], [3.009, 5.151, 24.002], [6.514, 1.373, 22.607], [4.76, 10.459, 20.712], [4.762, 6.299, 24.427], [8.264, 9.105, 24.368], [4.539, 6.627, 19.114], [3.009, 9.15, 22.41], [10.268, 0.186, 18.675], [8.525, 0.982, 16.846], [9.358, 4.113, 16.524], [4.748, 7.174, 12.566], [4.626, 5.047, 17.691], [4.328, 9.279, 16.522], [1.26, 1.814, 17.121], [7.583, 0.517, 14.456], [3.158, 8.023, 18.593], [6.194, 10.493, 18.608], [0.146, 0.132, 16.416], [1.004, 7.181, 14.603], [6.038, 6.673, 16.525], [6.39, 6.892, 13.973], [8.549, 5.923, 12.963], [0.354, 4.081, 14.313], [3.128, 0.581, 14.966], [2.803, 3.543, 16.15]]}, "run_times": ["melt and quench of 2 cells with the learned potential PET-MAD, 64 runs (161 atoms): 1,948 to 7,378 s each on 4 vCPUs (AMD EPYC, Intel Xeon).", "r²SCAN relaxation in VASP, 126 runs (161 atoms): 1,208 to 7,001 s each on 16 vCPUs (AMD EPYC, Intel Xeon).", "HSE06 single point in VASP, 4 runs (161 atoms): 1,937 to 2,268 s each on 16 vCPUs (AMD EPYC)."]}